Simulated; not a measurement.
{"formula": "Sr2GaSbO6", "space_group": "Fm-3m", "property": "surface energy and band edges", "of": {"face": "(1 1 1)", "termination": "half a plane of Ga, with SrO3 at 1.14 Å beneath it as cut"}, "method": {"name": "r²SCAN on a slab, with HSE06 for the band edges that are marked so", "program": "dft", "known_error": "In our tests on ten faces, ionisation energies were on average 0.4 eV off in HSE06 and 0.8 in r²SCAN, and up to 1.1 and 1.7 too low (MgO), and seven faces' affinities 0.3 and 0.4 eV off on average, and up to 0.9 and 1.2; the surface energy is untested."}, "notes": ["The band edges are the crystal's own, and leave out the face's states in the gap.", "The cut leaves half of one plane on each side, and a face that ends in a whole plane can have very different values.", "The cut breaks 22.3 Sr–O (2.78 Å) and 11.2 Ga–O (1.97 Å) bonds per nm², for the two new faces together.", "The slab is bare and stoichiometric. A learned potential (PET-OMat) chose its cut and starting positions, from which r²SCAN relaxed it, with its middle held. A reconstruction may have been missed.", "The values leave out spin–orbit coupling.", "The remaining notes are on the crystal's structure and ground state.", "A real form can lie above another if it is made at high pressure or temperature. DFT can also misrank two forms, as r²SCAN puts rutile above anatase, and hcp Co above bcc.", "The gap in r²SCAN is typically 20 to 30% too narrow, by our tests."], "caution": "Some of these results are doubtful; see the notes after them.", "values": {"surface_energy_J_per_m2": 1.6, "ionisation_energy_eV": 5.06, "electron_affinity_eV": 3.11, "ionisation_energy_hse06_eV": 5.78, "electron_affinity_hse06_eV": 2.82, "gap_at_face_eV": 1.44, "filled_surface_states_above_valence_top_eV": 0.5, "tensile_surface_stress_averaged_over_directions_N_per_m": -1.8, "outer_atoms_move_out_from_slab_middle_A": {"Ga": -0.6}}, "structure": {"cell": {"a": 7.875}, "sites": [["Sr", "8c", 0.25, 0.25, 0.25], ["Ga", "4a", 0, 0, 0], ["Sb", "4b", 0.5, 0.5, 0.5], ["O", "24e", 0.2501, 0, 0]], "relaxed_in": "r²SCAN", "starting_structure": "a calculated one from the Materials Project", "slab": {"atoms": 100, "thickness_A": 22.7, "surface_cell": {"a": 5.57, "b": 9.64, "gamma": 90.0}}}, "ground_state": {"method": "r²SCAN", "program": "dft", "energy_above_hull_meV_per_atom": 6, "magnetic_order": "none"}, "notes_on_the_results": {"notes": ["Relaxed in a learned potential, the crystal itself gains a little by distorting, which may have lowered this surface energy by up to 0.11 J/m².", "The remaining notes are on the crystal's structure and ground state.", "The crystal lies 6 meV per atom above another structure of this formula, one from the Materials Project in space group I4/m."]}, "run_times": {"this_property": ["The learned potential PET-OMat, first guess at the structure, which DFT may not use (10 atoms): 8 s on 4 vCPUs (Intel Xeon).", "The learned potential PET-OMat, screening and relaxations of candidate slabs, 3 runs (at most 128 atoms): from 49 s (1 face) to 3.6 min (8 faces) on 16 vCPUs, summing to 7.0 min.", "r²SCAN single point, 8 runs: from 8 s (10 atoms, 112 k-points) to 52 s (50 atoms, 16 k-points, cell with vacuum) on 4 vCPUs (AMD EPYC), summing to 3.5 min.", "r²SCAN single point, 6 runs (cell with vacuum): from 13 s (60 atoms, 6 k-points) to 39 s (100 atoms, 12 k-points) on 16 vCPUs (AMD EPYC), summing to 2.1 min.", "r²SCAN relaxation in a fixed cell (30 atoms, 9 k-points, cell with vacuum, 6 steps): 32 s on 4 vCPUs (AMD EPYC).", "r²SCAN relaxation in a fixed cell, 5 runs (cell with vacuum): from 20 s (50 atoms, 16 k-points, 5 steps) to 35 s (100 atoms, 6 k-points, 9 steps) on 16 vCPUs (AMD EPYC), summing to 2.1 min.", "r²SCAN single point with band energies, 3 runs (cell with vacuum): from 43 s (50 atoms, 36 k-points, bands at 17 k-points) to 96 s (100 atoms, 12 k-points, bands at 18 k-points) on 16 vCPUs (AMD EPYC), summing to 3.1 min.", "r²SCAN single point with band energies (10 atoms, 4×4×4 k-mesh, bands at 1 k-point): 5 s on 4 vCPUs (AMD EPYC).", "HSE06 single point (10 atoms, 4×4×4 k-mesh): 6 s on 16 vCPUs (AMD EPYC).", "HSE06 single point, 3 runs (cell with vacuum): from 27 s (30 atoms, 9 k-points) to 74 s (60 atoms, 6 k-points) on 16 vCPUs (AMD EPYC), summing to 2.5 min.", "Together these used 4.8 vCPU-hours.", "These runs were for 3 cuts of its faces together."]}}